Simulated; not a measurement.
{"formula": "Cs2BaU2Se7", "space_group": "I4/mmm", "property": "band gap", "method": {"name": "HSE06, without phonons or spin–orbit coupling", "program": "dft", "known_error": "We have no test on such magnets, and in our tests on four magnetic dioxides of actinides HSE06 missed the measured gap by 0.3 eV on average."}, "notes": ["Whether the gap is direct is judged in the zone of the magnetic cell, which is twice as large as the crystal's primitive cell and folds its bands.", "Spin–orbit coupling, which is left out, splits a partly filled f shell, and may change this gap markedly.", "The remaining notes are on the crystal's structure and ground state.", "A partly filled 5f shell has several states in r²SCAN, and a calculation can end in one that is up to 0.1 eV per atom above the lowest, with another gap and another ranking of the magnetic orders.", "The ground state's moments on uranium are the spins alone, without the orbital moments that spin–orbit coupling brings. The real moments on uranium, and their order, may be quite different, or they may vanish.", "r²SCAN puts the filled 5f levels of uranium too high and the empty ones too low, so the real gap may be much wider than r²SCAN's.", "r²SCAN+rVV10 can choose the wrong magnetic order, or give one to a crystal that really has none."], "caution": "The crystal's structure or ground state is in some doubt; see the notes after the results.", "structure": {"cell": {"a": 5.45, "c": 28.36}, "sites": [["Cs", "4e", 0, 0, 0.1844], ["Ba", "2a", 0, 0, 0], ["U", "4e", 0, 0, 0.4039], ["Se", "2b", 0, 0, 0.5], ["Se", "4e", 0, 0, 0.3125], ["Se", "8g", 0, 0.5, 0.0861]], "relaxed_in": "r²SCAN+rVV10", "starting_structure": "a calculated one from the Alexandria database"}, "values": {"band_gap_eV": 1.41, "gap_type": "indirect", "least_direct_gap_eV": 1.47, "band_gap_with_spin_orbit_eV": null}, "ground_state": {"method": "r²SCAN+rVV10", "program": "dft", "energy_above_hull_meV_per_atom": 21, "band_gap_eV": 0.8, "band_gap_with_spin_orbit_eV": 0.61, "magnetic_order": "antiferromagnetic"}, "notes_on_the_results": {"notes": ["HSE06 with spin–orbit coupling isn't set up here for magnets. The change that the coupling makes in r²SCAN+rVV10 would leave a gap of 1.23 eV, but what it does to this partly filled shell there needn't hold in HSE06.", "The remaining notes are on the crystal's structure and ground state.", "The ground state's band edges weren't searched for again with spin–orbit coupling, so its gap with that may be too wide."]}, "run_times": {"this_property": ["HSE06 single point with band energies, 2 runs (24 atoms, 15 k-points, bands at 7 k-points, spin-polarised): 18 to 25 min each on 32 vCPUs (Intel Xeon).", "PBEsol+U single point, 2 runs (24 atoms, 6 k-points, spin-polarised): 51 s to 2.2 min each on 4 vCPUs (Intel Xeon).", "PBEsol+U search for the lowest filling of the orbitals (24 atoms, 6 k-points, spin-polarised, light settings): 13 min on 4 vCPUs (Intel Xeon).", "Together these used 24 vCPU-hours."]}}